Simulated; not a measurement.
{"formula": "Ba5Ge2Sb", "space_group": "I4/mcm", "property": "band gap", "method": {"name": "HSE06, without phonons or spin–orbit coupling, but for the values that name the coupling", "program": "dft", "known_error": "We have no test on such magnets, and in our tests on 44 magnetic insulators of 3d metals HSE06 missed the measured gap by 0.7 eV on average."}, "notes": ["Whether the gap is direct is judged in the zone of the magnetic cell, which is twice as large as the crystal's primitive cell and folds its bands.", "That is with the moments along c, and is only an estimate, since a magnet's band edges may be other states in the two methods.", "The remaining notes are on the crystal's structure and ground state.", "r²SCAN can choose the wrong magnetic order, or give one to a crystal that really has none."], "caution": "The crystal's structure or ground state is in some doubt; see the notes after the results.", "values": {"band_gap_eV": 0.22, "gap_type": "direct", "least_direct_gap_eV": 0.22, "band_gap_with_spin_orbit_eV": 0.22}, "structure": {"cell": {"a": 8.829, "c": 16.189}, "sites": [["Ba", "4c", 0, 0, 0], ["Ba", "16l", 0.1729, 0.6729, 0.1407], ["Ge", "8h", 0.3911, 0.8911, 0], ["Sb", "4a", 0, 0, 0.25]], "relaxed_in": "r²SCAN", "starting_structure": "a calculated one from the Alexandria database"}, "ground_state": {"method": "r²SCAN", "program": "dft", "energy_above_hull_meV_per_atom": 6, "band_gap_eV": 0.12, "band_gap_with_spin_orbit_eV": 0.12, "magnetic_order": "antiferromagnetic"}, "notes_on_the_results": {"notes": ["Spin–orbit coupling doesn't change the gap in r²SCAN on this structure, and so is taken not to change HSE06's.", "The coupling changes the ground state's gap by at most a third, and on average narrows its direct gaps by under a third of the least one, so the bands are taken not to be inverted by it.", "The remaining notes are on the crystal's structure and ground state.", "Each spin is spread over several atoms or lies between them. The spin density's absolute value adds up to 0.94 μB per formula unit, and the moments within atomic spheres, without their signs, to 0.21. The state that counts as parallel spins has a net moment of 1.00 μB per formula unit.", "The ground state's band edges weren't searched for again with spin–orbit coupling, so its gap with that may be too wide."]}, "run_times": {"this_property": ["HSE06 single point with band energies, 4 runs (32 atoms, 4 k-points, spin-polarised): from 2.1 min to 3.1 min (both of those: bands at 3 k-points) on 32 vCPUs (Intel Xeon), summing to 10 min."]}}